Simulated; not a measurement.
{"formula": "RbMnCl3·2H2O", "space_group": "P-1", "property": "surface energy and band edges", "of": {"face": "(0 2 1)", "termination": "Cl0.5H (out of ClH), with half a plane of RbMnClH2O2 at 0.26 Å, 0.5 Cl (out of ClH) at 0.52 Å and ClH at 2.80 Å beneath it as cut"}, "method": {"name": "r²SCAN+U (U = 1.7 eV on Mn) on a slab, with HSE06 for the band edges that are marked so", "program": "dft", "known_error": "Magnets with a gap are untested, and on ten faces of other crystals ionisation energies were on average 0.8 eV too low in r²SCAN and 0.4 eV off in HSE06, and up to 1.7 and 1.1 too low. No slab in those tests had a U."}, "notes": ["The slab was started in the crystal's magnetic order, and no other was tried at the face.", "The band edges are the crystal's own, and leave out the face's states in the gap.", "The moments are sizes, for each element's outermost atoms, however deep those lie. Each is within a sphere whose radius is about 0.4 of its atom's shortest bond, so a change in that bond at the face changes the value by that alone.", "The cut isn't flat, but goes round some atoms.", "The cut breaks 6.3 Rb–Cl (3.35 to 3.57 Å) and 3.1 Mn–Cl (2.63 Å) bonds per nm², besides 1.6 H–Cl (2.19 Å) contacts, for the two new faces together.", "With a U, the d or f electrons at a face may have several states, and no other was sought.", "The slab is bare and stoichiometric. A learned potential (PET-OMat) chose its cut and starting positions, from which r²SCAN+U relaxed it, with its middle held. A reconstruction may have been missed.", "The remaining notes are on the crystal's structure and ground state.", "In our tests on five chlorides and bromides, the gap in r²SCAN with a U was up to 1.5 eV too narrow.", "r²SCAN+U can choose the wrong magnetic order, or give one to a crystal that really has none."], "values": {"surface_energy_J_per_m2": 0.16, "ionisation_energy_eV": 6.29, "electron_affinity_eV": 1.7, "ionisation_energy_hse06_eV": 6.83, "electron_affinity_hse06_eV": 1.52, "gap_at_face_eV": 4.45, "filled_surface_states_above_valence_top_eV": 0.15, "tensile_surface_stress_averaged_over_directions_N_per_m": 0.3, "outer_atoms_move_out_from_slab_middle_A": {"H": {"least": -0.01, "greatest": 0.2}, "Cl": -0.06}, "moment_within_spheres_of_topmost_atoms_μB": {"Mn": 4.21}, "their_moment_within_spheres_in_the_crystal_μB": {"Mn": 4.25}}, "structure": {"cell": {"a": 6.579, "b": 7.024, "c": 8.997, "alpha": 91.91, "beta": 108.27, "gamma": 113.06}, "sites": [["Rb", "2i", 0.24, 0.0642, 0.3291], ["Mn", "2i", 0.4989, 0.3309, 0.8308], ["O", "2i", 0.2487, 0.7523, 0.999], ["O", "2i", 0.2439, 0.4251, 0.6701], ["H", "2i", 0.0866, 0.7164, 0.9907], ["H", "2i", 0.1239, 0.4544, 0.694], ["H", "2i", 0.2491, 0.4735, 0.5704], ["H", "2i", 0.2687, 0.8158, 0.9065], ["Cl", "2i", 0.2601, 0.5801, 0.3465], ["Cl", "2i", 0.2545, 0.2816, 0.0085], ["Cl", "2i", 0.2728, 0.9533, 0.693]], "relaxed_in": "r²SCAN+U (U = 1.7 eV on Mn)", "starting_structure": "a measured one from the Crystallography Open Database", "slab": {"atoms": 264, "thickness_A": 16.9, "surface_cell": {"a": 13.16, "b": 19.53, "gamma": 81.5}}}, "ground_state": {"method": "r²SCAN+U", "program": "dft", "energy_above_hull_meV_per_atom": 0, "magnetic_order": "antiferromagnetic"}, "notes_on_the_results": {"notes": ["Another cut of this face gives 0.16 J/m²."]}, "run_times": {"this_property": ["The learned potential PET-OMat, first guess at the structure, which DFT may not use (44 atoms): 12 s on 4 vCPUs (AMD EPYC).", "The learned potential PET-OMat, screening and relaxations of candidate slabs, 5 runs: from 12 s (at most 96 atoms) to 27 min (at most 200 atoms, 10 faces) on 16 vCPUs (AMD EPYC), summing to 47 min.", "r²SCAN+U relaxation in a fixed cell, 8 runs (spin-polarised, cell with vacuum): from 2.3 min (88 atoms, 6 k-points, 7 steps) to 7.4 min (264 atoms, 2 k-points, 7 steps) on 16 vCPUs (AMD EPYC), summing to 37 min.", "r²SCAN+U single point, 15 runs (spin-polarised): from 15 s (44 atoms, 18 k-points) to 6.8 min (264 atoms, 4 k-points, cell with vacuum) on 16 vCPUs (AMD EPYC), summing to 32 min.", "r²SCAN+U single point with band energies, 6 runs (spin-polarised): from 13 s (44 atoms, 12 k-points, bands at 1 k-point) to 13 min (264 atoms, 4 k-points, bands at 10 k-points, cell with vacuum) on 16 vCPUs (AMD EPYC), summing to 38 min.", "HSE06 single point with band energies (44 atoms, 12 k-points, bands at 4 k-points, spin-polarised): 71 s on 32 vCPUs (AMD EPYC).", "HSE06 single point, 4 runs (spin-polarised, cell with vacuum): from 2.0 min (88 atoms, 2 k-points) to 6.3 min (176 atoms, 1 k-point) on 16 vCPUs (AMD EPYC), summing to 17 min.", "Together these used 47 vCPU-hours.", "These runs were for 4 cuts of its faces together."]}}